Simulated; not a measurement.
{"material": "TiN on 3C-SiC(001)", "family": "contacts to silicon carbide", "design": {"semiconductor": "3C-SiC", "face": "(001)", "contact": "TiN"}, "name": "TiN on 3C-SiC(001)", "semiconductor": "3C-SiC", "semiconductor_face": "(001)", "contact": "TiN", "contact_structure": "rock salt", "contact_space_group": "Fm-3m", "spin": "none, so any magnetic order is left out", "terminating_element": null, "segregated_element": null, "method": "Periodic cells of alternating semiconductor and contact, each with two interfaces and its own orientation of the contact, which takes the strain. The learned potential PET-MAD chose each cell's endings and arrangement. Our DFT code then relaxed all but the semiconductor's middle in r²SCAN (PAW, 480 eV). A barrier joins r²SCAN's Fermi level to the bulk's HSE06 band edges through the electrostatic potential in that middle, with spin–orbit coupling in the valence edge. It and the interface energy are means of the cell's two interfaces. The interface energy is against the bulk semiconductor and the strained contact, whose strain energy is the learned potential's, at the chemical potentials given, which are in the middle of any range that is left free, and against the pure element for any added atoms. That with no reservoir has each cell at the potentials that favour it least, of those that the two crystals allow. A relaxation has settled once its forces are under 0.12 eV/Å and the next step promises under 0.03 eV, or once they are under 0.35 eV/Å and two steps have gained under 0.03 eV.", "check_against_measurements": {"summary": "This method failed its comparison with measurements on such contacts. Against 8 published barriers of cleanly laid or reacted contacts on bare 6H-SiC, it was 0.39 eV off (root mean square), and 0.18 eV too high on average. Seven more, on oxygen-covered 3C-SiC, were 0.71 eV too low. Over all 15, the difference between two contacts was 0.51 eV off, which is worse than the 0.41 eV of predicting none, and had the right sign in only 12 of 23 pairs that differ by 0.2 eV or more. Most compounds, and interface energies, are unchecked. The calculated gaps are 0.11 to 0.14 eV under the measured ones in Hara's thesis (Kyoto University). So these values are this method's, and aren't known to be a real contact's.", "properties": {}}, "notes": ["with one cell, the barrier is that of the arrangement found, and another search could give a different one", "every interface is clean and at 0 K; the search lets the outer 3 to 4 Å of each crystal mix, which for a reactive metal can take up most or all of the contact, as that may be only 11 Å thick", "the search is short and can miss the lowest arrangement, and the barriers have no image lowering or band bending", "the k-mesh is shifted to leave out the zone's centre, so states at a band's very edge aren't sampled; a negative barrier means that the Fermi level lies in the band, and its size is rough", "VASP supplied the band edges' small steps from the k-mesh to the true extrema, and the spin–orbit shift"], "caution": "Some of these results are doubtful; see the notes after them.", "electron_barrier_eV": -0.04, "hole_barrier_eV": 2.26, "hse06_band_gap_eV": 2.22, "interface_energy_J_per_m2": 2.5, "interface_energy_with_no_reservoir_J_per_m2": 2.8, "values_are": "means over the cells", "cells_without_a_result": 0, "barrier_standard_error_eV": 0.27, "barrier_standard_error_is": "from the 0.27 eV by which such a contact's cells usually scatter", "chemical_potentials_against_the_elements_eV": {"Si": -0.36, "C": -0.36, "Ti": -1.95, "N": -1.95}, "cells": [{"contact_face": "(100)", "contact_strains_percent": [2.9, 2.9], "area_angstrom2": 37.9, "formula": "C36N28Si40Ti28", "electron_barrier_eV": -0.04, "hole_barrier_eV": 2.26, "interface_energy_J_per_m2": 2.5, "rough_electron_barriers_at_the_semiconductors_upper_and_lower_faces_from_the_field_in_its_middle_eV": [-0.19, 0.11], "k_mesh": [4, 4, 1], "largest_force_eV_per_angstrom": 0.036, "relaxation_settled": true, "thickest_mixed_layer_angstrom": 0.0, "contact_atoms": 56, "contact_atoms_over_3.6_angstrom_from_the_semiconductors": 42, "structure_from_the_learned_potential": {"lattice_angstrom": [[6.157, 0.0, 0.0], [0.0, 6.157, 0.0], [3.09, 3.068, 36.488]], "species": ["N", "N", "N", "N", "Ti", "Ti", "Ti", "Ti", "Ti", "Ti", "N", "N", "N", "N", "Si", "Si", "Si", "Si", "C", "C", "C", "C", "Si", "Si", "Si", "Si", "C", "C", "C", "C", "Si", "Si", "Si", "Si", "C", "C", "C", "C", "Si", "Si", "Si", "Si", "C", "C", "C", "C", "Si", "Si", "Si", "Si", "C", "C", "C", "C", "Si", "Si", "Si", "Si", "C", "C", "C", "C", "Si", "Si", "Si", "Si", "C", "C", "C", "C", "Si", "Si", "Si", "Si", "C", "C", "C", "C", "Si", "Si", "Si", "Si", "C", "C", "C", "C", "Si", "Si", "Si", "Si", "Ti", "Ti", "N", "N", "N", "Ti", "N", "Ti", "Ti", "Ti", "Ti", "Ti", "Ti", "Ti", "N", "N", "N", "N", "N", "N", "N", "N", "Ti", "Ti", "Ti", "Ti", "N", "N", "N", "N", "Ti", "Ti", "Ti", "Ti", "N", "N", "N", "N", "Ti", "Ti", "Ti", "Ti"], "cartesian_positions_angstrom": [[-0.006, 0.006, -13.985], [-0.006, 3.085, -13.985], [3.073, 0.008, -13.978], [3.073, 3.086, -13.978], [4.748, 4.627, -13.967], [1.394, 4.625, -13.966], [4.747, 1.548, -13.967], [1.394, 1.547, -13.966], [3.074, 0.01, -12.083], [3.074, 3.088, -12.083], [1.728, 4.624, -11.897], [1.728, 1.546, -11.897], [4.419, 1.545, -11.894], [4.419, 4.624, -11.894], [1.137, 4.623, -10.291], [1.137, 1.544, -10.291], [5.014, 1.544, -10.29], [5.014, 4.624, -10.29], [1.536, 3.084, -9.274], [1.536, 6.162, -9.275], [4.62, 6.162, -9.272], [4.621, 3.084, -9.273], [3.077, 0.003, -8.205], [3.078, 3.082, -8.205], [0.0, 3.083, -8.133], [0.0, 0.004, -8.133], [3.077, 4.62, -7.106], [3.076, 1.542, -7.106], [-0.001, 1.544, -7.066], [-0.002, 4.622, -7.066], [4.606, 1.542, -5.988], [1.549, 4.62, -5.988], [4.606, 4.62, -5.988], [1.549, 1.541, -5.988], [1.542, 0.002, -4.904], [1.542, 3.081, -4.905], [4.614, 0.002, -4.905], [4.614, 3.08, -4.904], [3.079, 3.079, -3.81], [3.079, 0.0, -3.81], [6.157, 3.079, -3.81], [6.157, 0.0, -3.81], [3.079, 4.618, -2.721], [3.079, 1.539, -2.721], [6.157, 4.618, -2.721], [6.157, 1.539, -2.721], [4.618, 1.539, -1.633], [4.618, 4.618, -1.633], [1.539, 1.539, -1.633], [1.539, 4.618, -1.633], [4.618, 3.079, -0.544], [4.618, 0.0, -0.544], [1.539, 3.079, -0.544], [1.539, 0.0, -0.544], [0.0, 0.0, 0.544], [0.0, 3.079, 0.544], [3.079, 0.0, 0.544], [3.079, 3.079, 0.544], [0.0, 1.539, 1.633], [0.0, 4.618, 1.633], [3.079, 1.539, 1.633], [3.079, 4.618, 1.633], [1.539, 4.618, 2.721], [1.539, 1.539, 2.721], [4.618, 4.618, 2.721], [4.618, 1.539, 2.721], [1.539, 0.0, 3.81], [1.539, 3.079, 3.81], [4.618, 0.0, 3.81], [4.618, 3.079, 3.81], [3.079, 3.077, 4.888], [3.079, -0.002, 4.888], [6.158, 3.077, 4.888], [6.158, -0.002, 4.888], [3.079, 1.537, 5.989], [6.157, 1.537, 5.989], [3.079, 4.616, 5.997], [6.158, 4.616, 5.997], [4.618, 1.536, 7.064], [1.54, 1.536, 7.064], [4.619, 4.614, 7.067], [1.54, 4.614, 7.067], [4.618, 3.08, 8.178], [1.54, 3.08, 8.178], [1.54, 6.147, 8.179], [4.618, 6.147, 8.179], [3.079, 2.715, 9.247], [6.157, 2.715, 9.247], [6.158, 0.356, 9.248], [3.079, 0.356, 9.248], [4.62, 4.615, 10.033], [1.541, 4.615, 10.033], [4.62, 4.614, 12.013], [1.541, 4.614, 12.013], [4.621, 1.535, 12.063], [3.08, 0.082, 12.036], [1.542, 1.535, 12.063], [3.08, 2.991, 12.037], [6.159, 0.082, 12.037], [6.159, 2.991, 12.038], [4.619, 4.615, 14.069], [1.54, 4.616, 14.069], [1.539, 1.534, 14.129], [4.616, 1.534, 14.129], [3.081, 6.15, 14.112], [3.081, 3.078, 14.113], [0.003, -0.007, 14.114], [0.003, 3.078, 14.115], [1.542, 1.535, 16.23], [1.542, 4.614, 16.21], [4.623, 1.535, 16.23], [4.623, 4.614, 16.21], [3.081, -0.001, 16.213], [3.081, 3.074, 16.213], [0.002, -0.001, 16.218], [0.002, 3.074, 16.217], [0.005, -0.006, 18.319], [0.005, 3.077, 18.319], [3.083, -0.006, 18.299], [3.083, 3.076, 18.299], [1.542, 4.615, 18.33], [1.542, 1.536, 18.33], [4.621, 4.615, 18.329], [4.621, 1.536, 18.33], [4.624, 4.614, 20.425], [4.624, 1.535, 20.427], [1.545, 4.614, 20.425], [1.545, 1.535, 20.426], [0.006, 3.076, 20.426], [0.005, -0.004, 20.425], [3.081, 3.076, 20.404], [3.081, -0.004, 20.404]]}, "structure_relaxed_in_r2scan": {"lattice_angstrom": [[6.157, 0.0, 0.0], [0.0, 6.157, 0.0], [3.079, 3.079, 36.435]], "species": ["N", "N", "N", "N", "Ti", "Ti", "Ti", "Ti", "Ti", "Ti", "N", "N", "N", "N", "Si", "Si", "Si", "Si", "C", "C", "C", "C", "Si", "Si", "Si", "Si", "C", "C", "C", "C", "Si", "Si", "Si", "Si", "C", "C", "C", "C", "Si", "Si", "Si", "Si", "C", "C", "C", "C", "Si", "Si", "Si", "Si", "C", "C", "C", "C", "Si", "Si", "Si", "Si", "C", "C", "C", "C", "Si", "Si", "Si", "Si", "C", "C", "C", "C", "Si", "Si", "Si", "Si", "C", "C", "C", "C", "Si", "Si", "Si", "Si", "C", "C", "C", "C", "Si", "Si", "Si", "Si", "Ti", "Ti", "N", "N", "N", "Ti", "N", "Ti", "Ti", "Ti", "Ti", "Ti", "Ti", "Ti", "N", "N", "N", "N", "N", "N", "N", "N", "Ti", "Ti", "Ti", "Ti", "N", "N", "N", "N", "Ti", "Ti", "Ti", "Ti", "N", "N", "N", "N", "Ti", "Ti", "Ti", "Ti"], "cartesian_positions_angstrom": [[0.0, -0.006, -13.983], [0.0, 3.082, -13.983], [3.079, -0.004, -13.977], [3.079, 3.079, -13.977], [4.791, 4.616, -13.97], [1.366, 4.616, -13.97], [4.781, 1.538, -13.972], [1.376, 1.538, -13.972], [3.079, -0.0, -12.12], [3.079, 3.075, -12.12], [1.753, 4.616, -11.903], [1.755, 1.537, -11.902], [4.403, 1.537, -11.901], [4.405, 4.616, -11.902], [1.151, 4.615, -10.302], [1.152, 1.537, -10.302], [5.008, 1.537, -10.301], [5.008, 4.615, -10.301], [1.547, 3.076, -9.277], [1.548, 6.154, -9.277], [4.613, 6.155, -9.277], [4.612, 3.076, -9.276], [3.08, -0.003, -8.209], [3.079, 3.076, -8.208], [0.001, 3.076, -8.149], [0.002, -0.003, -8.149], [3.079, 4.615, -7.101], [3.079, 1.536, -7.101], [0.0, 1.537, -7.07], [0.001, 4.616, -7.069], [4.608, 1.539, -5.993], [1.551, 4.617, -5.993], [4.608, 4.617, -5.993], [1.551, 1.539, -5.994], [1.542, -0.0, -4.901], [1.542, 3.078, -4.901], [4.615, -0.0, -4.901], [4.615, 3.078, -4.9], [3.079, 3.079, -3.81], [3.079, 0.0, -3.81], [6.157, 3.079, -3.81], [6.157, 0.0, -3.81], [3.079, 4.618, -2.721], [3.079, 1.539, -2.721], [6.157, 4.618, -2.721], [6.157, 1.539, -2.721], [4.618, 1.539, -1.633], [4.618, 4.618, -1.633], [1.539, 1.539, -1.633], [1.539, 4.618, -1.633], [4.618, 3.079, -0.544], [4.618, 0.0, -0.544], [1.539, 3.079, -0.544], [1.539, 0.0, -0.544], [0.0, 0.0, 0.544], [0.0, 3.079, 0.544], [3.079, 0.0, 0.544], [3.079, 3.079, 0.544], [0.0, 1.539, 1.633], [0.0, 4.618, 1.633], [3.079, 1.539, 1.633], [3.079, 4.618, 1.633], [1.539, 4.618, 2.721], [1.539, 1.539, 2.721], [4.618, 4.618, 2.721], [4.618, 1.539, 2.721], [1.539, 0.0, 3.81], [1.539, 3.079, 3.81], [4.618, 0.0, 3.81], [4.618, 3.079, 3.81], [3.079, 3.08, 4.9], [3.079, -0.0, 4.899], [6.157, 3.08, 4.9], [6.157, -0.0, 4.9], [3.078, 1.54, 5.99], [6.157, 1.54, 5.99], [3.078, 4.618, 5.998], [6.157, 4.618, 5.998], [4.617, 1.54, 7.077], [1.54, 1.54, 7.077], [4.618, 4.618, 7.083], [1.539, 4.618, 7.084], [4.617, 3.081, 8.17], [1.54, 3.081, 8.17], [1.54, 6.155, 8.169], [4.617, 6.155, 8.169], [3.078, 2.726, 9.271], [6.157, 2.725, 9.265], [6.157, 0.354, 9.264], [3.078, 0.353, 9.271], [4.623, 4.618, 10.078], [1.533, 4.618, 10.078], [4.617, 4.617, 12.033], [1.54, 4.617, 12.033], [4.621, 1.539, 12.113], [3.078, 0.081, 12.075], [1.536, 1.539, 12.112], [3.078, 2.996, 12.075], [6.157, 0.086, 12.084], [6.157, 2.991, 12.084], [4.611, 4.617, 14.086], [1.547, 4.617, 14.086], [1.548, 1.539, 14.143], [4.609, 1.538, 14.143], [3.079, 6.153, 14.123], [3.079, 3.081, 14.123], [0.0, -0.002, 14.124], [0.0, 3.079, 14.124], [1.541, 1.538, 16.223], [1.54, 4.617, 16.209], [4.617, 1.538, 16.223], [4.617, 4.617, 16.209], [3.079, -0.008, 16.224], [3.079, 3.085, 16.224], [0.0, -0.008, 16.218], [0.0, 3.084, 16.218], [0.0, -0.0, 18.297], [0.0, 3.076, 18.297], [3.079, 0.001, 18.27], [3.079, 3.075, 18.27], [1.525, 4.617, 18.323], [1.525, 1.538, 18.304], [4.633, 4.617, 18.323], [4.633, 1.538, 18.304], [4.616, 4.617, 20.401], [4.612, 1.538, 20.402], [1.542, 4.617, 20.401], [1.546, 1.538, 20.402], [0.0, 3.093, 20.377], [0.0, -0.018, 20.377], [3.079, 3.089, 20.324], [3.079, -0.012, 20.324]]}}], "notes_on_the_results": {"notes": ["at electron barriers under 0.02 eV the Fermi level is inside r²SCAN's own conduction band, whose electrons may hold the barrier up", "the search could add or remove atoms at the chemical potentials given, as if from a reservoir, and the interface energy includes what that gained; had the two crystals been their only source, with pure elements left over, the same cells would give 2.80 J/m², or less if those elements reacted in turn"]}, "run_times": ["structure search with the learned potential PET-MAD, 2 runs (132 to 178 atoms): 756 to 855 s each on 16 vCPUs (AMD EPYC).", "r²SCAN relaxation in our DFT code (132 atoms): 148 s on 16 vCPUs (Intel Xeon).", "r²SCAN single point in our DFT code (132 atoms): 167 s on 16 vCPUs (AMD EPYC)."]}